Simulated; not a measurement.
{"formula": "H3O2", "space_group": "C2/c", "property": "Bader charges", "method": {"name": "r²SCAN+rVV10, with Bader's analysis of the density", "program": "our DFT code", "known_error": "In our tests on over 100 crystals, our DFT code's and VASP's mean charges of an element differed by 0.01 e in the median, and by about 0.3 e at most, in perchlorates, where our DFT code's match a calculation with all the electrons."}, "notes": ["Sites are numbered by element in the order of the structure's list, and are given only where an element's atoms differ by 0.05 e or more.", "A Bader charge is not an oxidation state: in a salt it's usually smaller, and in an alloy it also counts how the atoms share the space.", "Our own script averages the atoms' charges, and gives any maximum of the density on a bond between two like atoms of a non-metal or metalloid to those atoms.", "The remaining notes are on the crystal's structure and ground state.", "In a crystal of molecules, the gap in r²SCAN+rVV10 was typically 35 to 45% narrower than by G₀W₀ in our tests."], "structure": {"cell": {"a": 8.556, "b": 9.246, "c": 4.324, "beta": 116.48}, "sites": [["H", "8f", 0.1069, 0.1365, 0.0758], ["H", "8f", 0.114, 0.3349, 0.6106], ["H", "8f", 0.185, 0.4735, 0.486], ["O", "8f", 0.0105, 0.1738, 0.5923], ["O", "8f", 0.1948, 0.4175, 0.6891]], "relaxed_in": "r²SCAN+rVV10", "starting_structure": "a calculated one from the Materials Cloud three-dimensional crystals database, as copied in the data set Massive Atomic Diversity"}, "values": {"mean_charges_e": {"H": 0.65, "O": -0.97}, "charges_of_unlike_sites_e": {"O1": -0.67, "O2": -1.27}, "mean_basin_volumes_Å3": {"H": 1.6, "O": 16.7}}, "ground_state": {"method": "r²SCAN+rVV10", "program": "our DFT code", "energy_above_hull_meV_per_atom": 103, "magnetic_order": "none"}, "run_times": {"this_property": ["Our DFT code, r²SCAN+rVV10 single point with Bader charges (20 atoms, 256 k-points): 6 s on 16 vCPUs (AMD EPYC)."]}}